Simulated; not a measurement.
{"formula": "MgCo5MnO12", "space_group": "P1", "property": "Bader charges", "method": {"name": "r²SCAN+U+rVV10 (U = 2.3 eV on Co and 1.7 eV on Mn), with Bader's analysis of the density", "program": "our DFT code", "known_error": "In our tests on over 100 crystals, our DFT code's and VASP's mean charges of an element differed by 0.01 e in the median, and by about 0.3 e at most, in perchlorates, where our DFT code's match a calculation with all the electrons."}, "notes": ["Sites are numbered by element in the order of the structure's list, and are given only where an element's atoms differ by 0.05 e or more.", "A Bader charge is not an oxidation state: in a salt it's usually smaller, and in an alloy it also counts how the atoms share the space.", "Our own script averages the atoms' charges, and gives any maximum of the density on a bond between two like atoms of a non-metal or metalloid to those atoms.", "The remaining notes are on the crystal's structure and ground state.", "In our tests on oxides, the gap in r²SCAN with a U missed measured ones by 0.5 eV on average, and was about as often too wide as too narrow.", "r²SCAN+U+rVV10 can choose the wrong magnetic order, or give one to a crystal that really has none."], "caution": "The crystal's structure or ground state is in some doubt; see the notes after the results.", "values": {"mean_charges_e": {"Mg": 1.77, "Co": 1.6, "Mn": 1.99, "O": -0.98}, "charges_of_unlike_sites_e": {"Co1": 1.63, "Co2": 1.68, "Co3": 1.5, "Co4": 1.53, "Co5": 1.66, "O1": -1.06, "O2": -0.85, "O3": -0.91, "O4": -1.11, "O5": -1.07, "O6": -0.84, "O7": -0.91, "O8": -1.11, "O9": -1.07, "O10": -0.84, "O11": -0.88, "O12": -1.12}, "mean_basin_volumes_Å3": {"Mg": 4.8, "Co": 6.9, "Mn": 6.6, "O": 11.8}}, "structure": {"cell": {"a": 4.849, "b": 4.844, "c": 9.372, "alpha": 84.97, "beta": 79.88, "gamma": 59.94}, "sites": [["Mg", "1a", -0.0035, -0.0007, 0.008], ["Co", "1a", 0.0934, 0.9984, 0.7277], ["Co", "1a", 0.4202, 0.332, 0.746], ["Co", "1a", 0.5801, 0.9959, 0.2693], ["Co", "1a", 0.7536, 0.6653, 0.7476], ["Co", "1a", 0.9135, 0.3313, 0.2721], ["Mn", "1a", 0.2481, 0.66, 0.2742], ["O", "1a", 0.0546, 0.3141, 0.8503], ["O", "1a", 0.1252, 0.6538, 0.6416], ["O", "1a", 0.2079, 0.3285, 0.3724], ["O", "1a", 0.2707, -0.001, 0.1594], ["O", "1a", 0.3667, 0.6806, 0.8509], ["O", "1a", 0.464, 1.0022, 0.6424], ["O", "1a", 0.5521, 0.6585, 0.3719], ["O", "1a", 0.6292, 0.3232, 0.1599], ["O", "1a", 0.7335, 1.0009, 0.8504], ["O", "1a", 0.7788, 0.3391, 0.6431], ["O", "1a", 0.8787, 0.0003, 0.3726], ["O", "1a", 0.9547, 0.6695, 0.1598]], "relaxed_in": "r²SCAN+U+rVV10 (U = 2.3 eV on Co and 1.7 eV on Mn)", "starting_structure": "a calculated one from the Materials Project"}, "ground_state": {"method": "r²SCAN+U+rVV10", "program": "our DFT code", "energy_above_hull_meV_per_atom": 133, "magnetic_order": "antiferromagnetic", "kind_of_order_is_decided_in_this_method": false}, "notes_on_the_results": {"notes": ["The remaining notes are on the crystal's structure and ground state.", "The magnetic order is undecided, since the lowest states are too close to rank with confidence.", "The gap depends on the order: in r²SCAN+U+rVV10 and on the same k-points, another state, with a net moment of 2.0 μB per formula unit, has a gap that is 0.10 eV narrower."]}, "run_times": {"this_property": ["Our DFT code, r²SCAN+U+rVV10 single point with Bader charges (38 atoms, 112 k-points, spin-polarised): 4.7 min on 16 vCPUs (AMD EPYC)."]}}